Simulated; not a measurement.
{"material": "amorphous SiO₂/largely crystalline HfO₂ with an oxide layer of 50% Dy and 50% In, at 3.6×10¹⁴ cations/cm²", "family": "thinner and thicker dipole layers between amorphous silica and largely crystalline hafnia", "design": {"dopant": "Dy", "codopant": "In", "share": 50, "cations": 4}, "added_cations_1e14_per_cm2": {"Dy": 1.81, "In": 1.81}, "method": "Learned potentials made this structure. NEP89 quenched the two films, and PET-MAD relaxed them, and then, with every mass set to 25 u, melted the middle of the stack at 5000 K, held it at 3200 K for 4.5 ps, cooled it to 1400 K in 9 ps and then to 100 K, and relaxed it. r²SCAN in our DFT code at 500 eV (PAW, Γ point, dipole correction) then relaxed it for up to 12 steps, towards 0.12 eV/Å. Atoms tagged 0 stayed where the potentials put them, and those tagged 2 moved as one body. The undoped stacks' and crystalline oxides' values were calculated beforehand in our DFT code, with the same PAW files. A threshold shift is the vacuum step of a blank, which is the same stack with a layer of HfO₂, less this stack's. The learned potential is poor for open 4f shells, so it melted Y in place of Dy, and only the DFT relaxation tells the two apart. There Dy is trivalent, with its 4f electrons held in the core, so their levels are left out of the gap. The blank's layer has as many cations as this one. What HSE06 adds to the blank is taken from a blank with eight. No cell was tested for whether bonds still join the silica to the hafnia.", "check_against_measurements": "At this dose the method failed its check. With La, Al and Y, mean shifts from the blank were 0.165 V off, where predicting no shift gives 0.166, though the three came out in the measured order. From the stack with no layer, which wasn't the check's zero, they were 0.05 V off. The measured values were interpolated or scaled from other doses, and the other elements and quantities are unchecked at this one. Measured with Dy alone, in other stacks: about −0.25 V from a 1 nm cap, of which an unknown share reached the interface (Van Elshocht et al., Journal of Vacuum Science and Technology B 27, 209, 2009). No measured shift was compared for In.", "limits": "There is no silicon channel, gate metal or fixed charge, and the layer was put at the interface by hand. The potentials have no explicit long-range electrostatics. PET-MAD's energies favour large dipoles more than r²SCAN's do, so it probably exaggerates differences between layers. The slab's free faces can set its gap. The melt's height is fixed by an assumed volume for each oxide, which the added thickness mostly repeats.", "note": "This is one small glass. Its step scatters from glass to glass by 0.6 to 1.2 V, depending on the layer, so only the mean of many is a prediction. A state's shares are as our DFT code divides it among the atoms, and another division would give other shares.", "caution": "Some of these results are doubtful; see the notes after them.", "zero_of_the_shifts": "The blank only adds HfO₂ to HfO₂, which should shift nothing, yet its vacuum step lies 0.21 ± 0.05 V from that of the stack with no layer, for an unknown cause. So the zero of these shifts is unsure by about that much, and those from the blank were mostly more negative than the measured ones. This layer's mean shift is negative from the blank and positive from the stack with no layer, so the calculation doesn't show which way it moves a threshold.", "threshold_shift_of_all_cells_V": {"mean": -0.118, "standard_error": 0.064, "cells": 128, "mean_from_the_stack_with_no_layer": 0.095}, "r2SCAN": {"vacuum_step_hafnia_less_silica_eV": -1.695, "slab_gap_eV": 3.838, "highest_filled_state_shares": {"Si": 0.01, "O": 0.95, "Hf": 0.03, "Dy": 0.0, "In": 0.0}, "lowest_empty_state_shares": {"Si": 0.04, "O": 0.52, "Hf": 0.1, "Dy": 0.01, "In": 0.33}, "threshold_shift_V": 0.628, "largest_force_left_eV_per_angstrom": 0.086, "dopants": {"Dy": {"effective_coordination_number": 5.55, "oxygen_bond_angstrom": 2.252, "share_of_its_oxygens_on_Si": 0.6, "share_of_its_oxygens_on_Hf": 0.6}, "In": {"effective_coordination_number": 4.39, "oxygen_bond_angstrom": 2.128, "share_of_its_oxygens_on_Si": 0.5, "share_of_its_oxygens_on_Hf": 0.5}}, "Si_O_Si_bridges": 38, "oxygens_on_one_Si": 20, "O_O_bonds": 0}, "structure_from_the_learned_potentials": {"cell_angstrom": [10.5, 10.5, 28.0], "elements": "Si Si Si O O Si O Si O O O O O Si O Si O Si O O O Si O O Si O O O O O Si Si Si O Si Si O Si O O O O Si O Si O O O O O Si Si O O O Si Si O O O Si O O Si O O O O O O O O Hf O O O Hf O O O O O O O O O O O Hf Hf O O O O Hf O Hf Hf Hf Hf Hf O O O O Hf O Hf O Hf Hf O O O O Hf O O Hf O Hf Hf Hf O O Hf Hf O Hf Hf O O O O Hf O O O O O O O O O O O Dy In O Dy O O In O", "tags": "1000001001111010101000100000111111001100000110100011111111101111011010001222122122122221111112211121212112121222112111222112211122122121112212211111111111", "positions_angstrom": [[3.04, 5.014, 11.38], [4.351, 6.326, 8.905], [2.448, 8.462, 8.056], [2.838, 4.144, 6.216], [7.627, 9.33, 5.358], [5.653, 1.527, 7.806], [5.256, 0.654, 9.074], [7.677, 0.293, 6.053], [6.146, 0.677, 6.486], [7.954, 3.019, 15.062], [7.6, 10.434, 11.564], [4.049, 6.03, 10.499], [5.319, 9.88, 13.134], [7.079, 5.138, 6.159], [10.261, 10.085, 12.127], [1.261, 4.443, 6.466], [1.841, 4.661, 10.416], [0.442, 7.311, 6.407], [4.355, 9.137, 10.645], [1.574, 8.473, 6.673], [0.241, 3.421, 5.665], [9.214, 2.897, 5.981], [0.37, 5.605, 14.263], [8.537, 1.519, 5.322], [8.112, 7.9, 5.989], [5.745, 7.101, 8.747], [7.882, 7.853, 7.61], [10.353, 6.924, 7.858], [9.776, 3.917, 10.012], [0.943, 2.206, 10.936], [10.463, 7.721, 9.325], [8.969, 9.52, 11.339], [7.71, 6.809, 11.766], [0.026, 6.341, 10.166], [7.291, 6.694, 8.599], [4.309, 4.074, 6.895], [9.67, 7.895, 14.3], [6.599, 0.377, 12.812], [3.362, 9.729, 8.404], [4.557, 2.524, 7.207], [8.149, 4.062, 5.597], [8.451, 0.153, 7.471], [8.473, 1.536, 8.339], [9.435, 8.872, 9.862], [4.024, 10.368, 9.73], [7.405, 5.312, 7.75], [1.421, 8.414, 9.317], [3.285, 7.091, 7.971], [7.002, 2.208, 8.409], [9.685, 7.836, 5.554], [2.411, 1.978, 11.522], [9.444, 6.289, 14.14], [7.762, 6.483, 10.148], [0.793, 1.61, 18.453], [8.623, 5.75, 12.685], [9.356, 7.618, 17.837], [9.851, 2.487, 10.781], [9.178, 1.353, 9.797], [2.286, 1.308, 12.983], [4.376, 4.826, 8.329], [1.155, 3.061, 19.021], [6.256, 6.874, 12.46], [9.13, 2.582, 12.186], [0.485, 4.878, 9.576], [0.984, 4.418, 8.086], [3.184, 1.048, 10.48], [6.156, 1.964, 12.643], [9.368, 2.627, 7.579], [9.908, 6.128, 17.28], [7.318, 6.586, 5.424], [1.026, 5.926, 5.828], [5.529, 4.662, 5.969], [1.066, 1.537, 16.405], [3.855, 6.241, 20.855], [6.342, 0.995, 22.614], [3.855, 9.74, 20.857], [6.075, 6.433, 14.798], [6.385, 6.241, 20.658], [1.138, 6.237, 20.679], [7.106, 8.05, 15.165], [6.342, 4.492, 22.612], [3.543, 0.987, 22.675], [2.413, 6.011, 17.033], [8.782, 7.989, 22.678], [1.097, 4.488, 22.635], [6.342, 7.997, 22.608], [9.112, 2.734, 20.863], [10.497, 7.706, 19.028], [5.977, 9.71, 18.221], [4.087, 9.862, 14.942], [4.417, 7.557, 14.584], [7.633, 4.713, 18.234], [8.314, 5.634, 15.179], [6.384, 9.748, 20.654], [2.394, 6.238, 22.258], [5.971, 4.562, 13.736], [1.07, 5.941, 18.473], [8.836, 4.126, 16.581], [10.23, 0.986, 21.158], [6.801, 1.575, 15.826], [7.635, 9.739, 22.242], [2.357, 4.098, 18.732], [1.139, 9.739, 20.677], [2.697, 2.576, 16.661], [10.456, 4.22, 19.034], [2.394, 2.736, 22.258], [3.357, 3.4, 11.874], [10.227, 4.486, 21.16], [2.3, 0.173, 15.404], [7.635, 6.239, 22.245], [2.394, 9.738, 22.259], [9.111, 9.737, 20.861], [7.794, 7.634, 18.283], [7.982, 2.336, 17.455], [6.387, 2.737, 20.655], [3.755, 4.197, 17.018], [2.934, 5.953, 12.651], [5.082, 4.53, 18.98], [7.635, 2.735, 22.244], [3.542, 7.988, 22.674], [4.973, 4.49, 21.139], [1.102, 10.278, 13.631], [6.278, 6.256, 18.468], [1.139, 2.732, 20.676], [3.858, 2.739, 20.859], [8.596, 9.335, 15.273], [6.473, 2.959, 18.576], [4.932, 1.277, 14.962], [4.972, 7.992, 21.136], [4.974, 0.99, 21.138], [10.284, 0.342, 15.068], [1.098, 7.99, 22.635], [8.781, 4.485, 22.676], [5.484, 5.882, 16.661], [10.228, 7.988, 21.16], [2.478, 8.824, 13.603], [5.521, 1.034, 18.944], [5.49, 3.0, 16.834], [1.098, 0.99, 22.635], [8.784, 0.985, 22.677], [3.557, 4.494, 15.022], [9.112, 6.238, 20.866], [3.541, 4.49, 22.673], [5.225, 7.955, 19.003], [4.669, 9.597, 16.786], [8.468, 8.17, 12.052], [2.339, 6.334, 14.739], [7.666, 3.594, 13.075], [7.51, 0.347, 14.211], [4.278, 7.887, 12.29], [9.64, 8.848, 16.887], [7.3, 10.344, 16.806], [4.526, 3.03, 13.823], [0.047, 3.239, 16.309]]}, "structure_after_r2SCAN": {"cell_angstrom": [10.5, 10.5, 28.0], "elements": "Si Si Si O O Si O Si O O O O O Si O Si O Si O O O Si O O Si O O O O O Si Si Si O Si Si O Si O O O O Si O Si O O O O O Si Si O O O Si Si O O O Si O O Si O O O O O O O O Hf O O O Hf O O O O O O O O O O O Hf Hf O O O O Hf O Hf Hf Hf Hf Hf O O O O Hf O Hf O Hf Hf O O O O Hf O O Hf O Hf Hf Hf O O Hf Hf O Hf Hf O O O O Hf O O O O O O O O O O O Dy In O Dy O O In O", "tags": "1000001001111010101000100000111111001100000110100011111111101111011010001222122122122221111112211121212112121222112111222112211122122121112212211111111111", "positions_angstrom": [[3.166, 4.777, 11.345], [4.351, 6.326, 8.905], [2.448, 8.462, 8.056], [2.838, 4.144, 6.216], [7.627, 9.33, 5.358], [5.653, 1.527, 7.806], [5.29, 0.61, 9.062], [7.677, 0.293, 6.053], [6.146, 0.677, 6.486], [8.044, 2.429, 15.039], [7.732, 10.135, 11.53], [4.071, 5.927, 10.484], [5.525, 9.378, 13.107], [7.079, 5.138, 6.159], [10.411, 9.75, 12.14], [1.261, 4.443, 6.466], [1.924, 4.487, 10.419], [0.442, 7.311, 6.407], [4.516, 8.896, 10.54], [1.574, 8.473, 6.673], [0.241, 3.421, 5.665], [9.214, 2.897, 5.981], [0.58, 4.958, 14.078], [8.537, 1.519, 5.322], [8.112, 7.9, 5.989], [5.745, 7.101, 8.747], [7.882, 7.853, 7.61], [10.353, 6.924, 7.858], [9.883, 3.783, 10.102], [1.053, 1.977, 10.91], [10.531, 7.607, 9.337], [9.08, 9.216, 11.399], [7.84, 6.517, 11.772], [0.139, 6.23, 10.171], [7.291, 6.694, 8.599], [4.309, 4.074, 6.895], [9.944, 7.272, 14.278], [6.756, -0.075, 12.82], [3.362, 9.729, 8.404], [4.557, 2.524, 7.207], [8.149, 4.062, 5.597], [8.451, 0.153, 7.471], [8.473, 1.536, 8.339], [9.452, 8.676, 9.891], [4.146, 10.198, 9.731], [7.405, 5.312, 7.75], [1.45, 8.368, 9.334], [3.285, 7.091, 7.971], [7.002, 2.208, 8.409], [9.685, 7.836, 5.554], [2.512, 1.784, 11.528], [9.67, 5.696, 14.014], [7.808, 6.4, 10.124], [1.046, 0.936, 18.437], [8.784, 5.39, 12.558], [9.616, 6.94, 17.776], [9.964, 2.314, 10.789], [9.207, 1.29, 9.766], [2.416, 1.174, 13.037], [4.376, 4.826, 8.329], [1.46, 2.374, 19.009], [6.385, 6.47, 12.467], [9.314, 2.296, 12.234], [0.558, 4.753, 9.616], [0.984, 4.418, 8.086], [3.283, 0.758, 10.598], [6.282, 1.5, 12.674], [9.368, 2.627, 7.579], [10.163, 5.447, 17.223], [7.318, 6.586, 5.424], [1.026, 5.926, 5.828], [5.529, 4.662, 5.969], [1.246, 0.92, 16.398], [4.159, 5.527, 20.832], [6.646, 0.281, 22.591], [4.159, 9.027, 20.833], [6.167, 5.944, 14.735], [6.688, 5.528, 20.634], [1.441, 5.523, 20.655], [7.348, 7.436, 15.121], [6.645, 3.779, 22.588], [3.846, 0.273, 22.651], [2.653, 5.349, 17.044], [9.086, 7.275, 22.654], [1.4, 3.774, 22.611], [6.646, 7.284, 22.584], [9.415, 2.02, 20.839], [10.741, 7.009, 18.989], [6.249, 9.025, 18.166], [4.283, 9.321, 14.922], [4.512, 7.087, 14.584], [7.882, 4.046, 18.168], [8.568, 4.968, 15.031], [6.688, 9.034, 20.63], [2.698, 5.524, 22.234], [6.065, 4.093, 13.7], [1.313, 5.256, 18.464], [9.031, 3.507, 16.494], [10.533, 0.272, 21.134], [6.998, 0.928, 15.813], [7.939, 9.025, 22.219], [2.657, 3.426, 18.754], [1.442, 9.025, 20.653], [2.869, 1.981, 16.64], [10.75, 3.521, 19.018], [2.697, 2.023, 22.234], [3.506, 3.162, 11.762], [10.53, 3.772, 21.137], [2.505, -0.367, 15.355], [7.938, 5.525, 22.221], [2.697, 9.024, 22.235], [9.415, 9.023, 20.837], [8.056, 6.946, 18.223], [8.218, 1.669, 17.407], [6.69, 2.023, 20.631], [3.991, 3.546, 17.012], [3.126, 5.626, 12.676], [5.361, 3.856, 18.965], [7.938, 2.022, 22.22], [3.846, 7.274, 22.65], [5.277, 3.777, 21.115], [1.353, 9.963, 13.534], [6.527, 5.579, 18.422], [1.443, 2.019, 20.652], [4.161, 2.026, 20.835], [8.859, 8.723, 15.209], [6.739, 2.279, 18.551], [5.126, 0.71, 14.942], [5.276, 7.278, 21.113], [5.278, 0.277, 21.114], [10.498, -0.243, 15.033], [1.402, 7.276, 22.611], [9.084, 3.772, 22.652], [5.706, 5.266, 16.614], [10.531, 7.275, 21.136], [2.763, 8.601, 13.348], [5.828, 0.338, 18.925], [5.692, 2.329, 16.855], [1.402, 0.276, 22.611], [9.088, 0.271, 22.653], [3.718, 3.9, 15.015], [9.416, 5.524, 20.842], [3.845, 3.776, 22.649], [5.497, 7.27, 18.976], [4.913, 9.014, 16.764], [8.571, 7.887, 12.165], [2.488, 5.683, 14.754], [7.78, 3.18, 13.106], [7.707, -0.222, 14.18], [4.426, 7.583, 12.205], [9.89, 8.174, 16.825], [7.574, 9.683, 16.769], [4.659, 2.477, 13.784], [0.229, 2.602, 16.255]]}, "notes_on_the_results": {"known_limit": "Where our DFT code holds a lanthanide's 4f shell in the core, it uses pslibrary's PAW files with an added f projector. That projector was set by agreement with VASP, so a repeat in VASP isn't wholly independent. "}, "run_times": ["melt and quench of 2 cells with the learned potential PET-MAD, 64 runs (154 atoms): 1,740 to 5,097 s each on 4 vCPUs (AMD EPYC, Intel Xeon).", "r²SCAN relaxation in our DFT code, 128 runs (154 atoms): 79 to 1,364 s each on 16 vCPUs (AMD EPYC, Intel Xeon).", "HSE06 single point in our DFT code, 4 runs (154 atoms): 399 to 471 s each on 16 vCPUs (AMD EPYC)."]}